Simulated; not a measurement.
{"formula": "NbV3Ru2", "space_group": "Cmmm", "property": "Bader charges", "method": {"name": "r²SCAN, with Bader's analysis of the density", "program": "our DFT code", "known_error": "In our tests on over 100 crystals, our DFT code's and VASP's mean charges of an element differed by 0.01 e in the median, and by about 0.3 e at most, in perchlorates, where our DFT code's match a calculation with all the electrons."}, "notes": ["Sites are numbered by element in the order of the structure's list, and are given only where an element's atoms differ by 0.05 e or more.", "A Bader charge is not an oxidation state: in a salt it's usually smaller, and in an alloy it also counts how the atoms share the space.", "Our own script averages the atoms' charges, and gives any maximum of the density on a bond between two like atoms of a non-metal or metalloid to those atoms.", "Electrons between the atoms, as in an electride, count as an atom's unless the density has a maximum there."], "values": {"mean_charges_e": {"Nb": 0.12, "V": 0.83, "Ru": -1.31}, "charges_of_unlike_sites_e": {"V1": 0.7, "V2": 0.9}, "mean_basin_volumes_Å3": {"Nb": 15.6, "V": 10.3, "Ru": 18.6}}, "structure": {"cell": {"a": 4.29, "b": 12.955, "c": 3.017}, "sites": [["Nb", "2a", 0, 0, 0], ["V", "2c", 0.5, 0, 0.5], ["V", "4j", 0, 0.1688, 0.5], ["Ru", "4i", 0, 0.3303, 0]], "relaxed_in": "r²SCAN", "starting_structure": "a calculated one from the Alexandria database"}, "ground_state": {"method": "r²SCAN", "program": "our DFT code", "energy_above_hull_meV_per_atom": 58, "magnetic_order": "none"}, "run_times": {"this_property": ["Our DFT code, r²SCAN single point with Bader charges (6 atoms, 1,080 k-points): 32 s on 4 vCPUs (AMD EPYC)."]}}